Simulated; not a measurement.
{"formula": "Ti2Fe2Ru2GaAl", "space_group": "P-4m2", "property": "altermagnetism and spin splitting", "method": {"name": "r²SCAN", "program": "dft", "known_error": "Its classing of a given order agreed with a second analysis for all 137 antiferromagnets in our tests, so it is as sure as the calculated order and structure."}, "notes": ["In the calculated order, spins are opposed in half of the Fe–Fe pairs at 4.21 Å and in half at 4.23 Å. The real crystal's pattern can be another.", "The remaining notes are on the crystal's structure and ground state.", "r²SCAN puts the magnetic metals Cr, Fe and Co too low in energy beside many of their compounds, so one that has been made can seem unstable, most of all where that element is among its competing phases.", "r²SCAN can give a metal moments that are too large, or that the real one lacks, and can choose the wrong order."], "values": {"is_altermagnet": false, "largest_spin_moment_within_a_sphere_μB": 1.91, "best_other_order_less_best_altermagnet_meV_per_magnetic_atom": -73}, "structure": {"cell": {"a": 4.249, "c": 5.933}, "sites": [["Ti", "1a", 0, 0, 0], ["Ti", "1c", 0.5, 0.5, 0.5], ["Fe", "2g", 0, 0.5, 0.251], ["Ru", "2g", 0, 0.5, 0.7456], ["Ga", "1b", 0.5, 0.5, 0], ["Al", "1d", 0, 0, 0.5]], "relaxed_in": "r²SCAN", "starting_structure": "a calculated one from the Open Quantum Materials Database"}, "ground_state": {"method": "r²SCAN", "program": "dft", "energy_above_hull_meV_per_atom": 80, "magnetic_order": "antiferromagnetic"}, "notes_on_the_results": {"notes": ["It isn't an altermagnet, since a translation takes one spin's atoms to the other's, which makes the two spins' bands the same at every k-point. Of the orders that were searched, the best altermagnet lies 73 meV per Fe higher."]}}